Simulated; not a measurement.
{"material": "amorphous SiO₂/largely crystalline HfO₂ with an oxide layer of 75% Ge and 25% Ce", "family": "dipole layers between amorphous silica and largely crystalline hafnia", "design": {"dopant": "Ge", "codopant": "Ce", "share": 25}, "added_cations_1e14_per_cm2": {"Ce": 1.81, "Ge": 5.44}, "method": "Learned potentials made this structure. NEP89 quenched the two films, and PET-MAD relaxed them, and then, with every mass set to 25 u, melted the middle of the stack at 5000 K, held it at 3200 K for 4.5 ps, cooled it to 1400 K in 9 ps and then to 100 K, and relaxed it. r²SCAN at 500 eV (PAW, Γ point, dipole correction) then relaxed it for up to 12 steps, towards 0.12 eV/Å. Atoms tagged 0 stayed where the potentials put them, and those tagged 2 moved as one body. The undoped stacks' and crystalline oxides' values were calculated beforehand in the DFT code, with the same PAW files. A threshold shift is the vacuum step of a blank, which is the same stack with a layer of HfO₂, less this stack's.", "check_against_measurements": "This method missed its check: for six elements, differences between mean shifts were 0.32 V off, where 0.25 was allowed and predicting no change gives 0.44. That supports a large change's direction, and not its size. The other quantities are unchecked. No measured shift was compared for Ce. No measured shift was compared for Ge.", "limits": "There is no silicon channel, gate metal or fixed charge, and the layer was put at the interface by hand. The potentials have no explicit long-range electrostatics. PET-MAD's energies favour large dipoles more than r²SCAN's do, so it probably exaggerates differences between layers. The slab's free faces can set its gap. The melt's height is fixed by an assumed volume for each oxide, which the added thickness mostly repeats.", "note": "This is one small glass. Its step scatters from glass to glass by 0.6 to 1.2 V, depending on the layer, so only the mean of many is a prediction. A state's shares are as the DFT code divides it among the atoms, and another division would give other shares.", "zero_of_the_shifts": "The blank only adds HfO₂ to HfO₂, which should shift nothing, yet its vacuum step lies 0.26 ± 0.05 V from that of the stack with no layer, for an unknown cause. So the zero of these shifts is unsure by about that much, and those from the blank were mostly more negative than the measured ones.", "threshold_shift_of_all_cells_V": {"mean": -0.281, "standard_error": 0.07, "cells": 121, "mean_from_the_stack_with_no_layer": -0.006}, "left_out_of_the_mean_because": "the gap was under 0.2 eV", "r2SCAN": {"vacuum_step_hafnia_less_silica_eV": -0.223, "slab_gap_eV": 0.037, "highest_filled_state_shares": {"O": 0.94, "Si": 0.0, "Hf": 0.05, "Ce": 0.0, "Ge": 0.0}, "lowest_empty_state_shares": {"O": 0.03, "Si": 0.0, "Hf": 0.0, "Ce": 0.97, "Ge": 0.0}, "threshold_shift_V": -0.551, "largest_force_left_eV_per_angstrom": 0.035, "dopants": {"Ce": {"effective_coordination_number": 3.97, "oxygen_bond_angstrom": 2.179, "share_of_its_oxygens_on_Si": 0.78, "share_of_its_oxygens_on_Hf": 0.22}, "Ge": {"effective_coordination_number": 4.05, "oxygen_bond_angstrom": 1.755, "share_of_its_oxygens_on_Si": 0.36, "share_of_its_oxygens_on_Hf": 0.68}}, "Si_O_Si_bridges": 40, "oxygens_on_one_Si": 16, "O_O_bonds": 0}, "structure_from_the_learned_potentials": {"cell_angstrom": [10.5, 10.5, 29.0], "elements": "O O O O O O Si O O O O Si O Si O O O O O O Si Si O O O Si O O Si Si O O Si O O O Si Si O O O Si O Si O Si O O O O O Si Si Si O O Si Si O Si O Si O Si O O O Si O O O Si O O O Hf O O O Hf Hf Hf O O O Hf Hf O O O O O O O O O O O Hf O O Hf O Hf O Hf O O Hf Hf O O Hf O O Hf Hf Hf O O O O O Hf Hf Hf O O O O O O Hf O O O Hf Hf O O Hf Hf O O O O O O O O Ce Ge O O Ge O O O Ge Ce O Ge O O O Ge Ge O", "tags": "100011010110110101000100011010111101001101001011100110001101101100100010121122221211212212122221111112212112212121122112222121111212211211122212111111111111111111111111", "positions_angstrom": [[9.836, 4.849, 12.401], [0.661, 9.747, 8.061], [6.392, 0.08, 5.797], [7.056, 6.276, 7.686], [9.337, 1.648, 11.77], [6.809, 4.191, 9.606], [3.548, 4.322, 8.308], [6.005, 10.021, 17.861], [1.014, 5.761, 5.438], [1.864, 8.851, 10.261], [6.943, 7.626, 15.401], [2.032, 4.522, 5.737], [5.767, 6.265, 10.9], [7.044, 9.704, 9.812], [0.21, 8.219, 5.943], [8.753, 2.059, 9.34], [8.786, 9.761, 6.786], [3.678, 5.368, 9.494], [6.623, 9.384, 8.211], [3.448, 2.837, 8.956], [7.683, 5.137, 8.617], [4.91, 0.221, 11.664], [4.848, 4.446, 7.339], [6.923, 8.059, 5.861], [3.56, 4.6, 5.086], [10.237, 5.838, 9.297], [4.53, 4.372, 11.902], [0.083, 6.417, 7.85], [1.576, 10.135, 9.329], [8.781, 2.547, 7.811], [6.991, 8.464, 10.866], [0.65, 6.267, 10.598], [2.86, 8.4, 11.473], [4.171, 9.323, 11.334], [0.452, 0.403, 5.683], [1.62, 3.688, 11.536], [10.4, 6.648, 6.24], [6.131, 1.59, 6.364], [10.403, 4.236, 9.703], [4.026, 9.24, 19.566], [1.228, 3.154, 5.288], [0.456, 4.703, 11.201], [7.602, 1.926, 6.923], [0.953, 1.858, 6.25], [3.269, 6.843, 11.476], [5.069, 4.354, 5.732], [8.653, 6.07, 9.567], [6.05, 0.348, 10.459], [5.632, 0.13, 13.126], [2.431, 1.623, 6.859], [10.278, 2.245, 7.304], [0.748, 8.763, 13.617], [9.5, 0.978, 10.294], [3.51, 1.493, 8.051], [5.62, 2.829, 5.412], [5.017, 1.381, 7.517], [6.528, 7.32, 11.891], [5.913, 0.915, 17.037], [8.871, 6.285, 5.753], [4.241, 5.677, 10.974], [0.597, 0.708, 10.09], [7.275, 6.494, 6.095], [6.746, 2.503, 13.263], [6.723, 0.998, 13.941], [2.263, 4.556, 7.349], [8.531, 4.134, 7.679], [8.609, 10.151, 9.976], [10.399, 9.663, 6.616], [6.222, 5.468, 5.34], [3.064, 0.186, 8.86], [2.175, 8.615, 12.899], [7.186, 9.444, 6.676], [2.137, 9.051, 17.73], [4.055, 10.252, 23.902], [0.416, 9.2, 19.832], [9.276, 8.056, 19.612], [9.291, 2.606, 21.901], [7.551, 7.812, 23.857], [7.557, 10.255, 23.905], [5.802, 3.853, 23.485], [5.997, 2.661, 19.798], [7.554, 1.195, 22.38], [4.081, 1.859, 20.126], [0.796, 6.692, 20.097], [4.053, 2.56, 23.852], [2.155, 2.555, 19.802], [4.057, 6.44, 22.379], [9.304, 0.076, 22.091], [10.143, 7.775, 12.928], [4.052, 5.003, 23.91], [7.366, 6.608, 20.215], [2.297, 2.599, 21.899], [0.557, 4.999, 23.914], [9.299, 7.853, 21.899], [5.806, 0.077, 22.087], [5.663, 4.608, 19.294], [0.257, 0.247, 16.356], [9.415, 2.291, 17.735], [0.769, 5.281, 18.558], [4.261, 6.266, 15.222], [1.95, 1.979, 17.81], [5.807, 9.105, 23.477], [5.8, 2.603, 21.896], [2.634, 5.28, 15.785], [7.552, 5.004, 23.914], [9.326, 2.299, 19.7], [7.907, 3.81, 19.82], [0.547, 2.557, 23.855], [9.301, 3.854, 23.489], [4.137, 5.69, 18.63], [5.806, 5.324, 22.095], [2.669, 4.391, 19.229], [7.554, 6.443, 22.384], [3.826, 6.687, 20.255], [9.987, 2.316, 14.482], [2.308, 9.102, 23.477], [0.558, 6.437, 22.382], [2.165, 8.33, 19.87], [4.428, 8.958, 15.474], [2.313, 7.849, 21.892], [7.547, 2.561, 23.857], [4.061, 7.81, 23.85], [9.306, 5.327, 22.102], [6.2, 8.461, 19.627], [4.054, 1.191, 22.377], [0.263, 2.254, 16.341], [0.317, 3.748, 19.692], [7.801, 9.266, 20.302], [0.568, 1.342, 20.29], [0.563, 7.808, 23.849], [7.536, 1.408, 20.275], [2.306, 5.321, 22.092], [9.305, 9.106, 23.482], [0.352, 10.309, 13.337], [9.284, 5.934, 18.559], [0.555, 10.248, 23.908], [8.278, 6.912, 16.637], [4.146, 9.154, 17.422], [6.235, 2.197, 17.889], [2.302, 0.073, 22.088], [0.553, 1.189, 22.382], [2.303, 3.853, 23.485], [2.376, 6.338, 17.573], [5.807, 7.852, 21.892], [8.132, 0.215, 13.768], [2.273, 4.705, 13.944], [5.023, 7.428, 17.954], [6.468, 1.038, 15.534], [5.546, 7.726, 13.081], [4.239, 0.877, 16.853], [2.955, 3.005, 12.996], [7.534, 5.285, 18.992], [7.707, 6.336, 12.511], [7.143, 5.424, 17.296], [9.318, 6.29, 13.334], [3.891, 1.462, 11.772], [1.002, 8.345, 15.161], [9.288, 6.066, 15.018], [0.683, 9.136, 16.718], [6.954, 3.946, 11.698], [2.324, 2.152, 15.138], [5.307, 7.609, 14.836], [10.02, 8.065, 17.434], [3.854, 3.918, 16.679], [7.66, 8.033, 18.212], [3.21, 2.278, 16.625], [9.621, 1.027, 13.415], [0.912, 4.304, 16.673]]}, "structure_after_r2SCAN": {"cell_angstrom": [10.5, 10.5, 29.0], "elements": "O O O O O O Si O O O O Si O Si O O O O O O Si Si O O O Si O O Si Si O O Si O O O Si Si O O O Si O Si O Si O O O O O Si Si Si O O Si Si O Si O Si O Si O O O Si O O O Si O O O Hf O O O Hf Hf Hf O O O Hf Hf O O O O O O O O O O O Hf O O Hf O Hf O Hf O O Hf Hf O O Hf O O Hf Hf Hf O O O O O Hf Hf Hf O O O O O O Hf O O O Hf Hf O O Hf Hf O O O O O O O O Ce Ge O O Ge O O O Ge Ce O Ge O O O Ge Ge O", "tags": "100011010110110101000100011010111101001101001011100110001101101100100010121122221211212212122221111112212112212121122112222121111212211211122212111111111111111111111111", "positions_angstrom": [[9.854, 4.881, 12.363], [0.661, 9.747, 8.061], [6.392, 0.08, 5.797], [7.056, 6.276, 7.686], [9.36, 1.698, 11.723], [6.802, 4.19, 9.608], [3.548, 4.322, 8.308], [6.11, 10.198, 17.741], [1.014, 5.761, 5.438], [1.879, 8.842, 10.233], [7.036, 7.755, 15.258], [2.032, 4.522, 5.737], [5.833, 6.29, 10.856], [7.089, 9.731, 9.779], [0.21, 8.219, 5.943], [8.747, 2.068, 9.332], [8.786, 9.761, 6.786], [3.709, 5.377, 9.484], [6.623, 9.384, 8.211], [3.448, 2.837, 8.956], [7.683, 5.137, 8.617], [4.945, 0.25, 11.592], [4.848, 4.446, 7.339], [6.923, 8.059, 5.861], [3.56, 4.6, 5.086], [10.237, 5.829, 9.292], [4.641, 4.407, 11.865], [0.083, 6.417, 7.85], [1.582, 10.135, 9.321], [8.781, 2.547, 7.811], [7.054, 8.483, 10.813], [0.684, 6.249, 10.564], [2.903, 8.422, 11.428], [4.203, 9.355, 11.262], [0.452, 0.403, 5.683], [1.653, 3.686, 11.476], [10.4, 6.648, 6.24], [6.131, 1.59, 6.364], [10.382, 4.225, 9.691], [4.127, 9.402, 19.45], [1.228, 3.154, 5.288], [0.48, 4.691, 11.17], [7.602, 1.926, 6.923], [0.953, 1.858, 6.25], [3.328, 6.866, 11.452], [5.069, 4.354, 5.732], [8.648, 6.055, 9.578], [6.099, 0.372, 10.411], [5.672, 0.17, 13.053], [2.431, 1.623, 6.859], [10.278, 2.245, 7.304], [0.786, 8.833, 13.535], [9.524, 0.997, 10.268], [3.51, 1.493, 8.051], [5.62, 2.829, 5.412], [5.017, 1.381, 7.517], [6.575, 7.371, 11.845], [6.003, 1.091, 16.933], [8.871, 6.285, 5.753], [4.297, 5.712, 10.942], [0.62, 0.726, 10.073], [7.275, 6.494, 6.095], [6.781, 2.537, 13.109], [6.776, 1.039, 13.839], [2.263, 4.556, 7.349], [8.531, 4.134, 7.679], [8.657, 10.16, 9.932], [10.399, 9.663, 6.616], [6.222, 5.468, 5.34], [3.064, 0.186, 8.86], [2.221, 8.646, 12.849], [7.186, 9.444, 6.676], [2.228, 9.221, 17.599], [4.154, 10.427, 23.77], [0.508, 9.375, 19.719], [9.386, 8.214, 19.499], [9.391, 2.781, 21.769], [7.65, 7.987, 23.725], [7.656, 10.43, 23.773], [5.902, 4.028, 23.353], [6.09, 2.829, 19.673], [7.653, 1.37, 22.248], [4.172, 2.03, 19.976], [0.878, 6.87, 19.942], [4.152, 2.734, 23.72], [2.25, 2.735, 19.685], [4.157, 6.615, 22.247], [9.404, 0.251, 21.959], [10.17, 7.852, 12.841], [4.151, 5.178, 23.778], [7.452, 6.76, 20.086], [2.397, 2.774, 21.767], [0.657, 5.174, 23.782], [9.398, 8.028, 21.767], [5.906, 0.252, 21.955], [5.741, 4.78, 19.169], [0.315, 0.374, 16.203], [9.473, 2.418, 17.619], [0.852, 5.44, 18.417], [4.352, 6.357, 15.103], [2.013, 2.115, 17.691], [5.906, 9.28, 23.345], [5.899, 2.778, 21.764], [2.692, 5.414, 15.653], [7.652, 5.179, 23.782], [9.419, 2.465, 19.594], [7.993, 3.968, 19.679], [0.647, 2.732, 23.723], [9.4, 4.029, 23.357], [4.229, 5.868, 18.492], [5.905, 5.499, 21.963], [2.759, 4.557, 19.062], [7.653, 6.618, 22.252], [3.929, 6.858, 20.112], [10.044, 2.417, 14.377], [2.407, 9.277, 23.345], [0.657, 6.612, 22.25], [2.255, 8.51, 19.762], [4.497, 9.076, 15.374], [2.413, 8.024, 21.76], [7.646, 2.736, 23.725], [4.16, 7.985, 23.718], [9.405, 5.502, 21.97], [6.27, 8.594, 19.547], [4.153, 1.366, 22.245], [0.318, 2.386, 16.254], [0.408, 3.923, 19.559], [7.898, 9.421, 20.166], [0.669, 1.519, 20.154], [0.662, 7.983, 23.717], [7.625, 1.578, 20.139], [2.405, 5.496, 21.96], [9.404, 9.281, 23.35], [0.41, 10.378, 13.227], [9.358, 6.067, 18.399], [0.655, 10.424, 23.776], [8.358, 7.074, 16.54], [4.244, 9.34, 17.322], [6.322, 2.394, 17.747], [2.402, 0.248, 21.956], [0.652, 1.364, 22.25], [2.403, 4.028, 23.353], [2.465, 6.485, 17.407], [5.906, 8.027, 21.76], [8.189, 0.269, 13.694], [2.355, 4.757, 13.814], [5.119, 7.61, 17.835], [6.524, 1.189, 15.412], [5.582, 7.8, 13.001], [4.329, 1.035, 16.74], [2.99, 3.009, 12.946], [7.607, 5.441, 18.86], [7.744, 6.367, 12.469], [7.198, 5.6, 17.164], [9.38, 6.359, 13.272], [3.942, 1.498, 11.672], [1.028, 8.428, 15.078], [9.366, 6.139, 14.949], [0.765, 9.28, 16.613], [6.972, 4.078, 11.696], [2.4, 2.202, 15.018], [5.378, 7.72, 14.766], [10.1, 8.226, 17.346], [3.915, 4.034, 16.49], [7.735, 8.186, 18.102], [3.271, 2.405, 16.514], [9.681, 1.092, 13.36], [1.003, 4.42, 16.538]]}, "run_times": ["melt and quench of 2 cells with the learned potential PET-MAD, 64 runs (168 atoms): 2,099 to 6,248 s each on 4 vCPUs (AMD EPYC, Intel Xeon).", "r²SCAN relaxation, 127 runs (168 atoms): 336 to 10,335 s each on 16 vCPUs (AMD EPYC, Intel Xeon).", "HSE06 single point, 4 runs (168 atoms): 605 to 1,280 s each on 16 vCPUs (AMD EPYC, Intel Xeon)."]}